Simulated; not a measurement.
{"formula": "Pb2Mg(BO3)2", "space_group": "C2/m", "property": "refractive index and optical absorption", "method": {"name": "r²SCAN with spin–orbit coupling, by independent particles, with the shift that would give HSE06's gap without the coupling, and without excitons, local fields or phonons", "program": "dft", "known_error": "In our tests it missed 15 measured gaps of compounds of Tl, Pb or Bi by 0.4 eV on average, mostly too low, and eight refractive indices were 4% too high."}, "notes": ["Each transition is smeared by 0.1 eV, which limits how well an onset is placed.", "Local fields, which are strong in a molecule or a molecular ion, would lower the index most along its bonds, and can halve the birefringence.", "The remaining notes are on the crystal's structure and ground state.", "The gap in r²SCAN is typically 20 to 30% too narrow, by our tests.", "With spin–orbit coupling a gap in r²SCAN is usually too narrow, so it needn't be nearer the real one than the gap without."], "structure": {"cell": {"a": 9.12, "b": 5.193, "c": 6.141, "beta": 116.42}, "sites": [["Pb", "4i", 0.2076, 0, 0.6861], ["Mg", "2a", 0, 0, 0], ["B", "4i", 0.4299, 0, 0.2227], ["O", "4i", 0.2635, 0, 0.1513], ["O", "8j", 0.013, 0.2702, 0.254]], "relaxed_in": "r²SCAN", "starting_structure": "a calculated one, made by putting other elements into a structure from the Materials Project or the Crystallography Open Database and relaxing it with the learned potential PET-OMat"}, "values": {"refractive_index_at_long_wavelengths": 2.16, "electronic_permittivity": 4.69, "refractive_index_at_589_nm": 2.25, "refractive_index_at_589_nm_by_polarisation": {"nearly perpendicular to the ab plane": 2.13, "along b": 2.28, "at 8° from a": 2.34}, "birefringence_at_long_wavelengths": 0.176, "birefringence_at_589_nm": 0.211, "abbe_number": 18, "onset_of_direct_absorption_at_1_per_μm_eV": 3.78, "onset_above_band_gap_eV": 0.41, "onset_of_direct_absorption_at_10_per_μm_eV": 4.08, "direct_absorption_at_589_nm_per_μm": 0, "efficiency_of_an_ideal_solar_cell_0.5_μm_thick_by_direct_absorption_percent": 0.2}, "ground_state": {"method": "r²SCAN", "program": "dft", "energy_above_hull_meV_per_atom": 30, "magnetic_order": "none"}, "notes_on_the_results": {"notes": ["Every transition is moved up by 0.65 eV, which without the coupling would make the least direct gap 4.13 eV, as in HSE06. The coupling narrows r²SCAN's least direct gap by 0.35 eV, to 3.14 eV, which the shift makes 3.78 eV. It narrows r²SCAN's band gap by 0.35 eV, and the same change turns the 3.72 eV in HSE06 into 3.37 eV.", "Some polarisation reaches 1 per μm at 3.78 eV, and at 4.02 eV all of them do, a spread of 0.23 eV. The first polarisation lies nearly perpendicular to the bc plane and the last at 8° from c, 89° apart.", "Up to 11 eV, the mean ε₂, smoothed by 0.1 eV, has peaks of 5.2 at 5.1 eV, 4.8 at 6.0 eV, 5.0 at 6.9 eV and 5.3 at 7.9 eV.", "Without the coupling, by the same functional and shift, absorption would reach 1 per μm at 4.13 eV, which is 0.41 eV above its band gap of 3.72 eV; the spread between polarisations would be 0.30 eV; the index at 589 nm would be 2.18; the Abbe number would be 22.9; a film's efficiency would be 0.0%."]}, "run_times": {"this_property": ["r²SCAN single point, 2 runs (11 atoms): 12 s (72 k-points) and 24 s (288 k-points) on 4 vCPUs (Intel Xeon).", "HSE06 single point with band energies (11 atoms, 36 k-points, bands at 5 k-points): 6 s on 16 vCPUs (AMD EPYC).", "r²SCAN+SOC single point with band energies (11 atoms, 72 k-points, with a search for the band edges over many further k-points): 6 s on 16 vCPUs (AMD EPYC).", "r²SCAN+SOC single point with independent-particle optics (11 atoms, 180 k-points, 4,860-point k-mesh for the optics, 142 bands): 12 min on 16 vCPUs (Intel Xeon).", "r²SCAN single point with independent-particle optics (11 atoms, 180 k-points, 4,860-point k-mesh for the optics, 71 bands): 56 s on 16 vCPUs (Intel Xeon).", "r²SCAN single point with independent-particle optics (11 atoms, 135 k-points, 71 bands, k·p interpolation between the k-points): 60 s on 4 vCPUs (Intel Xeon).", "Together these used 3.7 vCPU-hours."]}}